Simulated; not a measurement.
{"formula": "Ni7Ir", "space_group": "Fm-3m", "property": "surface energy and work function", "of": {"face": "(1 1 1)", "terminations": ["4 Ni, with Ni3Ir at 2.05 Å beneath it as cut", "Ni3Ir, with 4 Ni at 2.05 Å beneath it as cut"]}, "method": {"name": "r²SCAN on a slab", "program": "dft", "known_error": "In our r²SCAN tests on four faces of Fe and Ni, work functions were 0.25 to 1.0 eV too low, and Fe's mean surface energy matched measurement; other magnets' are untested."}, "notes": ["The slab was started in the crystal's magnetic order, and no other was tried at the face.", "The surface stress is rough: in our test on one face of a metal, it went from 0.8 to 1.9 N/m with the mesh and the thickness.", "The moments are sizes, for each element's outermost atoms, however deep those lie. Each is within a sphere whose radius is about 0.4 of its atom's shortest bond, so a change in that bond at the face changes the value by that alone.", "The cut breaks 41.3 Ni–Ni (2.51 Å) and 13.8 Ni–Ir (2.51 Å) bonds per nm², for the two new faces together.", "The slab's two sides differ, so its energy and stress are their means, and any pair of numbers is in the order of the terminations.", "The slab is bare and stoichiometric. A learned potential (PET-OMat) chose its cut and starting positions, from which r²SCAN relaxed it, with its middle held. A reconstruction may have been missed, and no other thickness was tried.", "The values leave out spin–orbit coupling.", "The remaining notes are on the crystal's structure and ground state.", "r²SCAN can give a metal moments that are too large, or that the real one lacks, and can choose the wrong order."], "structure": {"cell": {"a": 7.093}, "sites": [["Ni", "4a", 0, 0, 0], ["Ni", "24d", 0, 0.25, 0.25], ["Ir", "4b", 0.5, 0.5, 0.5]], "relaxed_in": "r²SCAN", "starting_structure": "a calculated one from the Alexandria database", "slab": {"atoms": 24, "thickness_A": 12.3, "surface_cell": {"a": 5.02, "b": 5.02, "gamma": 120.0}}}, "values": {"mean_surface_energy_J_per_m2": 2.1, "work_function_eV": [4.87, 5.08], "mean_tensile_surface_stress_averaged_over_directions_N_per_m": 2.4, "outer_atoms_move_out_from_slab_middle_A": [{"Ni": -0.03}, {"Ni": -0.04, "Ir": -0.01}], "moment_within_spheres_of_topmost_atoms_μB": [{"Ni": 0.91, "Ir": 0.7}, {"Ni": 0.91, "Ir": 0.72}], "their_moment_within_spheres_in_the_crystal_μB": [{"Ni": 0.85, "Ir": 0.62}, {"Ni": 0.82, "Ir": 0.62}]}, "ground_state": {"method": "r²SCAN", "program": "dft", "energy_above_hull_meV_per_atom": 16, "magnetic_order": "ferromagnetic"}, "run_times": {"this_property": ["The learned potential PET-OMat, first guess at the structure, which DFT may not use (8 atoms): 8 s on 4 vCPUs (AMD EPYC).", "The learned potential PET-OMat, screening and relaxations of candidate slabs, 3 runs (at most 96 atoms): from 22 s (1 face) to 67 s (7 faces) on 16 vCPUs, summing to 2.1 min.", "r²SCAN relaxation in a fixed cell, 5 runs (spin-polarised, cell with vacuum): from 49 s (24 atoms, 64 k-points, 4 steps) to 6.5 min (40 atoms, 48 k-points, 8 steps) on 16 vCPUs (AMD EPYC), summing to 14 min.", "r²SCAN single point, 5 runs (spin-polarised, cell with vacuum): from 51 s (24 atoms, 121 k-points) to 4.7 min (40 atoms, 88 k-points) on 16 vCPUs (AMD EPYC), summing to 14 min.", "r²SCAN single point, 3 runs (8 atoms, spin-polarised): from 2.2 min (1,936 k-points) to 5.0 min (2,288 k-points) on 4 vCPUs (AMD EPYC), summing to 10 min.", "Together these used 9.0 vCPU-hours.", "These runs were for 5 cuts of its faces together."]}}